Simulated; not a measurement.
{"film": "amorphous In–Ga oxide (In:Ga = 3:1)", "defect": "a proton", "series": "Protons in whole cells of amorphous In–Ga–Zn oxides, from film to film", "method": "Plane-wave PAW DFT in our DFT code, at the one k-point (¼, ¼, ¼) and at the film's own fixed lattice. r²SCAN found the structures, with the middle of a smooth cutoff at 330 eV in the searches and then at 540 eV. HSE06, DD-PBE0 and HISS are single points at those structures, at 510 eV. DD-PBE0 has 1/ε∞ = 0.255 of exact exchange, by the film's calculated ε∞, and HISS is a double range-separated hybrid. An even number of electrons was relaxed without spin, and then tested for a lower magnetic state in r²SCAN, but not in the hybrids. \"HSE06, relaxed\" has each structure converged again in HSE06. The search alone was at the k-point (½, ½, ½). A site is named by the metals about its O in the perfect film. The proton was relaxed from three starts on every O, and from more on the lower ones, with no anneal of the film. The hydride was relaxed in holes throughout the cell, and again about the lowest. A minimum or a hop wasn't kept if its atoms that move over 0.5 Å are 20 or more, and form a chain across the cell, and so join their own images. A glass can relax for good when it's disturbed. So at low or limiting minima the defect was undone and the film relaxed, and any gain of over 0.05 eV was added back there, and at each minimum that is nearer to that film than to the first. That test can miss a gain, so a low site may still owe some of its depth to one. It can also find a gain that a form hadn't taken, which puts that form too high. At −1, H was also searched throughout the cell as a hydroxyl beside two electrons that metals trap, mostly by drawing two metals together as the O between them made way. That search was at (¼, ¼, ¼), and passed over any form whose undoing left the glass itself lower. Each such form has its own correction for images. It had no hops, so how fast it arises is unknown. The table's energies are r²SCAN single points at 540 eV on the search's structures. An O's lowest minimum may also be one that the search for hops came upon, and the low sites were searched hardest. The cell's lowest were relaxed again at 540 eV. A linear fit of ours, of the hybrids' energies to interatomic distances, then picked any further minima of charge +1 that a hybrid might put under the lowest, and up to three of those were converged too. One was passed over if it lay in another relaxed film, or if its own or a neighbour's undoing showed a gain in r²SCAN, or by that fit one of over half its depth in a hybrid. No value is the fit's. A formation energy has the Fermi level at the same method's conduction edge, with the atoms at rest, counts O from ½O₂ and H from ½H₂, and has Kumagai and Oba's correction for a charge's images, as the mean over the cell's converged structures at that charge. The level is the Fermi level at which the lowest forms that were found at the two charges tie, wherever they lie in the cell. It's counted from that edge, so one in the gap is negative. Lengths, charges and harmonic wavenumbers are r²SCAN's. In, Ga and Zn count as bonded to O within 2.65, 2.35 and 2.5 Å, and to H within 2.45, 2.2 and 2.25. A bond to O is broken or made if it passes that by 0.15 Å on both sides.", "film's_making": "The film is modelled by 8 cubic, periodic and stoichiometric cells of 180 atoms, with no surface and no hydrogen of their own. A learned potential cooled each from a melt, at 10 K/ps from 1,900 to 700 K, at no pressure. r²SCAN relaxed the cells to zero pressure, though a cube keeps a shear stress of about 1 GPa, and aged them: it put a vacancy (neutral, and +2) or a proton at each O, or a hydride beside each metal atom, relaxed, undid that and relaxed again, and kept any form that was over 0.04 eV lower with no O–O or metal–metal bond. A wider search can still find lower ones. A sputtered or ALD film isn't made so, and its structure may differ.", "known_errors": "In six cells of different compositions, r²SCAN's search for the proton went on with more starts at every O and about 70% more hops, which lowered the lowest site in one, by 0.06 eV. An anneal by a learned potential, of 32 ps at up to 900 K, then led to a deeper site in two, by 0.12 and 0.18 eV (9 and 15% of the long-range barrier), or in all six, by up to 0.5, if changes that span the cell count. None of those cells was of lowered density. Some of a site's depth in a hybrid may be a gain of the film's that r²SCAN lacks. The remaining tests were of defects at single sites in such films. Forms in five compositions were relaxed again in cells eight times as large, in r²SCAN at the lower cutoff and with no new search. Some bare vacancies then gave their electrons to the band, and fell by 0.4 to 1.5 eV (30% of r²SCAN's gap or more), so the small cell can hold forms that a film wouldn't. They were all three neutral ones whose filled level lay within 0.3 eV of the conduction edge, three of 13 from there to 0.7, and seven of nine at +1 within 0.6, but none of 13 deeper forms. With electrons kept at the defect, 39 levels moved by 0.05 eV (root mean square; 4% of that gap), and 81 formation energies by 0.06, but 20 others, in which more than five atoms move over 0.5 Å, by 0.18 (15%). At the same structures, 16 r²SCAN levels differed in VASP by 0.04 eV, and 40 formation energies by 0.07 (root mean squares; 3 and 5% of the gap). From each method's conduction edge, 29 levels lay on average 0.57 eV higher in r²SCAN than in the RPA with G₀W₀'s edge, and 0.40 higher in HSE06 (19 and 14% of G₀W₀'s gap). DD-PBE0's and HISS's differed from the RPA's by 2 and 5% of it (root mean squares), though their gaps are 17% wider. Those tests were made before the hydroxyl was searched at −1. With about twice the starts its energy stayed within 0.05 eV at 17 of 24 sites, fell at six, by up to 0.3 eV (about 25% of r²SCAN's gap), and rose at one, by 0.4. A site then also starts from the whole cell's other minima, which lowered about one in eight, by a median of 0.3 eV and up to 1.2. Others may be missed by as much. In cells eight times as large, 20 forms with two electrons trapped beside one H were relaxed again too. Five of the nine whose filled level lay over r²SCAN's conduction edge or within 0.3 eV of it gave them to the band, but none of 11 deeper ones. With their electrons kept, their levels moved by 0.05 eV (root mean square; 3% of r²SCAN's gap). With the hydroxyl, 13 r²SCAN levels differed in VASP by 0.02 eV (2% of the gap), and 11 lay on average 0.57 eV over the RPA's, HSE06's 0.36 over, DD-PBE0's 0.04 under and HISS's 0.06 over (19, 12, 1 and 2% of G₀W₀'s gap). The correction for images puts its whole charge at the H, which by a model of two point charges lowers its level by about 0.02 eV.", "lab_check": "We found no measured thermodynamic level or formation energy of this defect in an amorphous film, so those and their trends with composition are unchecked. r²SCAN and HSE06 make H a shallow donor in crystalline ZnO, In₂O₃ and β-Ga₂O₃, as H or muonium is observed to be, while DD-PBE0 and HISS put its (+1/−1) level 0.3 eV under β-Ga₂O₃'s conduction edge. In dense amorphous InGaZnO₄ each method makes the lowest H⁺ stabler than the lowest H⁻ up to the conduction edge, in all eight cells, and in HSE06 no neutral atom was stable at any of 58 sites, as measured carriers and muons imply. A hydroxyl beside two trapped electrons, which was searched after that check, is stabler than the cell's lowest H⁺ at the edge in one of them in DD-PBE0 and HISS, and in none in r²SCAN or HSE06. With no bar set, H⁻'s filled level there (at the 50 or so sites where it stood out from the valence band) was on average 27% shallower in HSE06 than a measured state that grows with H but may be OH's, and 3 to 6% deeper in HISS and DD-PBE0. Five of hydrogen's harmonic wavenumbers in crystalline ZnO and In₂O₃ were 5.3% from measured ones in r²SCAN (root mean square, with the stretches' anharmonicity taken out), which just misses our bar of 5%. HSE06's gap of amorphous InGaZnO₄ is 21% under measured ones, and DD-PBE0's and HISS's are 8 to 9% over.", "cell": {"name": "cell 2", "atoms": "In54 Ga18 O108", "side_Å": 13.36, "film's_density_g/cm³": 6.51, "defects_per_cm³": "4e+20"}, "table_in_r²SCAN": {"columns": "the O and its metals; and at its lowest minimum, H's distances to that O and to the next in Å, the furthest move of an atom of the film in Å, and the energy. Energies are in eV, over the table's lowest.", "rows": ["72 InGa2 1.006 1.69 0.6 1.00", "73 In2Ga 0.974 2.25 0.2 0.96", "74 In4 0.974 2.34 1.4 0.88", "75 In2Ga 0.986 2.05 0.4 1.22", "76 InGa2 0.975 2.37 0.5 1.08", "77 In4 0.998 1.74 1.6 0.56", "78 In4 0.998 1.76 0.4 1.22", "79 In2Ga2 0.976 2.04 0.6 0.27", "80 In3 0.986 1.82 0.3 0.91", "81 In2Ga 1.006 1.73 0.8 0.38", "82 In3 0.994 1.66 0.3 1.11", "83 In2Ga 1.020 1.53 1.1 0.94", "84 In2Ga 0.978 2.37 0.3 0.95", "85 In3Ga 0.981 1.92 0.8 1.84", "86 In2Ga 0.999 1.54 1.0 0.73", "87 In2Ga 0.975 2.04 0.8 0.75", "88 InGa2 1.005 1.67 0.5 0.96", "89 In3Ga 0.995 1.66 0.5 1.14", "90 In2Ga 0.993 1.63 1.7 0.54", "91 In4 0.982 1.96 0.3 0.61", "92 In4 1.020 1.56 1.1 1.03", "93 InGa2 0.979 2.29 0.4 1.07", "94 In4 0.975 2.32 0.5 0.71", "95 InGa2 1.036 1.51 1.8 0.08", "96 In3Ga 1.006 1.73 0.7 1.08", "97 In3 0.984 1.76 0.7 0.31", "98 In2Ga 0.971 2.40 0.3 0.92", "99 In3 0.978 2.28 0.4 0.73", "100 In3Ga 0.990 1.91 0.6 0.82", "101 In4 1.022 1.46 0.8 0.68", "102 In3Ga 0.972 2.32 1.6 0.57", "103 In3 0.975 2.28 0.2 1.39", "104 In3 0.982 1.93 0.4 0.61", "105 In2Ga 0.973 2.15 0.4 0.67", "106 In2Ga 1.021 1.50 0.2 0.39", "107 In3Ga 0.982 2.04 0.4 1.15", "108 In4 0.983 2.05 0.6 1.23", "109 In3Ga 1.003 1.62 1.0 1.37", "110 In4 0.995 1.75 0.4 0.92", "111 In3 0.969 2.24 1.5 0.68", "112 In2Ga 0.973 2.11 0.3 0.99", "113 In2Ga 0.974 2.00 0.2 0.00", "115 In4 0.997 1.86 0.4 0.98", "116 In3Ga 0.993 1.71 0.3 1.68", "117 In3Ga 1.004 1.70 0.5 1.69", "118 In3 0.974 2.40 0.2 0.47", "119 In3 0.987 1.85 1.1 0.59", "120 In3Ga 1.030 1.44 0.8 0.56", "121 In3Ga 1.003 1.56 0.5 0.87", "122 In4 0.984 1.94 0.4 1.33", "123 In4 0.995 1.85 0.6 0.93", "124 In3Ga 0.993 1.79 0.5 0.93", "125 In3Ga 0.982 1.95 0.5 1.19", "126 In2Ga2 0.990 2.04 0.6 1.49", "127 Ga3 1.065 1.42 0.8 0.08", "128 In4 0.980 1.98 0.8 1.37", "129 In3Ga 0.982 1.79 0.4 1.06", "130 In3 0.970 2.34 0.2 0.74", "131 In3Ga 0.988 1.85 0.3 1.52", "132 In3 0.976 1.90 1.2 0.25", "133 In4 0.974 2.08 0.5 0.49", "134 In4 0.994 1.71 0.7 0.34", "135 In2Ga 0.997 1.89 0.8 1.14", "136 In3Ga 0.979 2.25 0.3 1.88", "137 In4 0.992 1.80 2.0 0.49", "138 In3 0.986 1.87 0.9 0.04", "139 In4 0.997 1.78 0.7 0.62", "140 In4 0.999 1.73 0.6 1.07", "141 In3 0.975 2.35 0.8 0.53", "142 In3 0.971 2.00 0.5 0.84", "143 In3 0.970 2.46 0.2 0.38", "144 In3Ga 0.978 2.27 1.7 0.93", "145 In3Ga 1.022 1.59 0.5 1.71", "146 In3Ga 0.995 1.82 0.5 1.71", "147 In3Ga 0.984 2.16 0.7 1.61", "148 In2Ga 1.030 1.52 0.6 0.65", "149 In3 0.975 2.57 0.3 0.89", "150 In3Ga 1.017 1.62 0.4 1.10", "151 In4 1.011 1.69 0.9 1.00", "152 InGa2 0.983 2.24 0.4 1.01", "153 In2Ga 0.977 1.95 0.2 0.93", "154 In3 0.977 2.16 0.3 1.01", "156 In3Ga 0.968 2.28 0.8 1.52", "157 InGa2 1.050 1.48 0.9 1.01", "158 In3Ga 1.029 1.51 1.7 0.03", "159 In3Ga 0.996 1.74 0.6 1.10", "160 In2Ga 0.977 2.10 0.4 0.92", "161 In2Ga 0.973 2.10 1.0 0.79", "162 In4 1.009 1.66 0.3 0.80", "163 In2Ga2 0.971 2.26 0.5 1.19", "164 In3 0.976 2.10 0.2 0.42", "165 InGa2 0.998 1.70 0.5 0.61", "166 In3 1.014 1.58 0.6 0.62", "167 InGa2 0.979 2.22 1.1 0.60", "168 In3 0.985 1.97 0.3 0.79", "169 In3Ga 0.992 1.57 0.6 0.77", "170 In4 0.976 2.40 0.4 0.68", "171 In2Ga 0.986 1.74 0.9 0.42", "172 In4 0.994 1.83 0.5 0.95", "173 In3 0.972 2.34 0.2 0.67", "174 In4 1.001 1.64 0.4 1.02", "175 InGa3 0.982 1.91 0.6 0.74", "176 In3 0.974 2.20 0.4 1.31", "177 In2Ga 0.987 1.80 0.3 0.36", "178 In4 0.979 2.19 0.8 1.68", "179 In4 0.996 1.72 0.2 0.83"], "mean_eV": 0.88, "standard_deviation_eV": 0.41, "mean_by_metals_eV": {"In3": "0.70 at 22 sites", "In2Ga": "0.73 at 20 sites", "InGa2": "0.82 at 9 sites", "In4": "0.90 at 25 sites", "In2Ga2": "0.98 at 3 sites", "In3Ga": "1.19 at 25 sites"}}, "O_on_which_no_minimum_was_kept": {"In3Ga": 1, "InGa2": 1}, "cell's_gap_eV": {"r²SCAN": 1.31, "HSE06": 2.28, "DD-PBE0": 3.02, "HISS": 3.21, "HSE06, relaxed": 2.39}, "lowest_at_charge_+1": [{"site": "O 113 (In2Ga)", "its_metals_in_the_perfect_film_(and_how_many_O_each_has)": "Ga at 1.93 Å (5 O), In at 2.07 Å (5 O), In at 2.10 Å (6 O)", "hydrogen_is": "a hydroxyl", "hydrogen": [{"nearest_O_Å": 0.974, "next_O_Å": 2.0, "between_those_O_Å": 2.95, "nearest_O's_metals": "Ga at 2.09 Å (5 O), In at 2.18 Å (6 O), In at 2.27 Å (6 O)", "Bader_charge_e": 0.61}], "H's_wavenumbers_cm⁻¹": [3554, 860, 801], "film's_change": {"furthest_move": "In by 0.23 Å"}, "atoms_within_3.5_Å_xyz": "H 0.00 0.00 0.00; O -0.89 -0.28 -0.29; O 1.70 1.01 0.32; O 0.19 1.63 -1.90; Ga -1.51 0.83 -1.96; In -1.05 -2.26 -1.18; Ga 0.92 2.65 -0.20; Ga 1.85 0.47 2.15; In -2.82 -0.34 0.89; O 2.58 -1.49 -0.29; O -1.54 -1.11 2.48; O 0.40 -3.11 0.23; Ga 3.24 0.21 -0.65; O -3.05 1.16 -0.90; O -2.03 -0.86 -2.59; O 1.87 -1.35 2.52; O 0.45 -2.15 -2.65", "formation_energy_eV": {"r²SCAN": -1.59, "HSE06": -1.39, "DD-PBE0": -1.08, "HISS": -1.03, "HSE06, relaxed": -1.33}}, {"site": "O 113 (In2Ga)", "its_metals_in_the_perfect_film_(and_how_many_O_each_has)": "Ga at 1.93 Å (5 O), In at 2.07 Å (5 O), In at 2.10 Å (6 O)", "hydrogen_is": "a hydroxyl", "hydrogen": [{"nearest_O_Å": 1.023, "next_O_Å": 1.54, "between_those_O_Å": 2.56, "nearest_O's_metals": "Ga at 2.06 Å (5 O), In at 2.15 Å (6 O), In at 2.21 Å (6 O)", "Bader_charge_e": 0.65}], "H's_wavenumbers_cm⁻¹": [2599, 1177, 1084], "film's_change": {"furthest_move": "O by 0.75 Å", "move_over_0.5_Å": "1 O and 1 Ga", "bonds_broken": "1 Ga–O", "bonds_made": "1 Ga–O"}, "atoms_within_3.5_Å_xyz": "H 0.00 0.00 0.00; O -0.87 -0.40 -0.36; O 1.23 0.82 0.44; O 0.24 1.46 -2.01; Ga -1.46 0.67 -2.02; Ga 0.91 2.49 -0.19; Ga 1.84 0.35 2.08; In -0.96 -2.36 -1.24; In -2.74 -0.47 0.81; O -1.45 -1.25 2.41; O 2.62 -1.60 -0.40; O 0.49 -3.24 0.14; O -3.02 1.03 -1.00; O -2.64 1.44 1.66; O -1.98 -1.02 -2.66", "formation_energy_eV": {"r²SCAN": -1.58, "HSE06": -1.38, "DD-PBE0": -1.06, "HISS": -0.99, "HSE06, relaxed": -1.3}}, {"site": "O 113 (In2Ga)", "its_metals_in_the_perfect_film_(and_how_many_O_each_has)": "Ga at 1.93 Å (5 O), In at 2.07 Å (5 O), In at 2.10 Å (6 O)", "hydrogen_is": "a hydroxyl", "hydrogen": [{"nearest_O_Å": 0.974, "next_O_Å": 2.06, "between_those_O_Å": 3.01, "nearest_O's_metals": "Ga at 2.09 Å (5 O), In at 2.20 Å (6 O), In at 2.27 Å (6 O)", "Bader_charge_e": 0.61}], "H's_wavenumbers_cm⁻¹": [3559, 852, 796], "film's_change": {"furthest_move": "In by 0.72 Å", "move_over_0.5_Å": "1 In", "bonds_broken": "1 In–O", "bonds_made": "3 In–O and 1 Ga–O"}, "atoms_within_3.5_Å_xyz": "H 0.00 0.00 0.00; O -0.91 -0.25 -0.26; O 1.77 1.02 0.32; O 0.18 1.65 -1.87; Ga -1.53 0.85 -1.92; In -1.10 -2.24 -1.16; Ga 0.96 2.63 -0.23; Ga 1.82 0.51 2.14; O 2.51 -1.50 -0.33; In -2.84 -0.29 0.92; O -1.58 -1.07 2.52; O 0.39 -3.15 0.18; O 0.40 -2.01 -2.62; O 1.85 -1.32 2.49; O -2.10 -0.82 -2.54; O -3.07 1.20 -0.87; Ga 1.99 -2.63 1.09; Ga 3.44 0.12 -0.60", "formation_energy_eV": {"r²SCAN": -1.53, "HSE06": -1.2, "DD-PBE0": -0.88, "HISS": -0.65, "HSE06, relaxed": -1.33}, "notes": ["Converging it again in HSE06 moved an atom by 0.7 Å, to the same structure as another site, so the two count once in relaxed HSE06."]}, {"site": "O 138 (In3)", "its_metals_in_the_perfect_film_(and_how_many_O_each_has)": "In at 2.05 Å (5 O), In at 2.06 Å (6 O), In at 2.10 Å (5 O)", "hydrogen_is": "a hydroxyl", "hydrogen": [{"nearest_O_Å": 0.987, "next_O_Å": 1.85, "between_those_O_Å": 2.82, "nearest_O's_metals": "In at 2.16 Å (6 O), In at 2.24 Å (7 O), In at 2.33 Å (6 O)", "Bader_charge_e": 0.63}], "H's_wavenumbers_cm⁻¹": [3299, 1059, 911], "film's_change": {"furthest_move": "O by 0.88 Å", "move_over_0.5_Å": "3 O and 2 In", "bonds_broken": "2 In–O and 1 Ga–O", "bonds_made": "6 In–O and 1 Ga–O"}, "atoms_within_3.5_Å_xyz": "H 0.00 0.00 0.00; O 0.18 -0.81 0.54; O 0.02 1.44 -1.17; O -2.23 0.35 0.76; O 0.31 -1.30 -2.33; In -0.63 -2.57 -0.58; In 2.21 -1.29 1.09; In -1.35 -1.11 2.28; In 1.61 2.48 -0.13; Ga -1.60 1.86 1.67; Ga -2.88 0.23 -0.93; O -2.26 -1.43 -1.56; In 0.89 0.65 -2.96; O -0.01 2.80 1.47; O 2.98 1.06 0.77; O -1.21 0.79 3.17; Ga -1.15 2.88 -1.59", "formation_energy_eV": {"r²SCAN": -1.51, "HSE06": -1.18, "DD-PBE0": -0.86, "HISS": -0.65, "HSE06, relaxed": -1.2}, "notes": ["Converging it again in HSE06 moved an atom by 0.5 Å, to the same structure as another site, so the two count once in relaxed HSE06."]}], "lowest_H⁻_at_charge_−1,_from_156_starts": [{"hydrogen_is": "H on metal", "hydrogen": [{"nearest_O_Å": 2.509, "its_metals": "In at 1.85 Å (5 O), In at 1.85 Å (6 O)", "Bader_charge_e": -0.41}], "H's_wavenumbers_cm⁻¹": [1622, 964, 689], "film's_change": {"furthest_move": "O by 0.88 Å", "move_over_0.5_Å": "1 O", "bonds_made": "1 In–O"}, "atoms_within_3.5_Å_xyz": "H 0.00 0.00 0.00; In -0.56 -1.68 0.54; In -0.95 1.51 -0.51; O 0.95 2.02 1.15; O 0.12 -0.77 2.47; O -0.13 -1.82 -1.85; O -2.65 0.28 -0.54; O 2.45 0.26 -1.18; O -0.31 1.09 -2.65; O 1.18 -2.85 0.28; In -0.10 1.28 2.85; In 2.85 1.26 0.69; O -2.32 -1.28 1.81; O -1.80 2.03 1.75; O 0.16 3.24 -1.25", "formation_energy_eV": {"r²SCAN": 1.14, "HSE06": 0.92, "DD-PBE0": 0.59, "HISS": 0.4, "HSE06, relaxed": 0.86}}, {"hydrogen_is": "H on metal", "hydrogen": [{"nearest_O_Å": 2.456, "its_metals": "In at 1.84 Å (5 O), In at 2.21 Å (5 O)", "Bader_charge_e": -0.44}], "H's_wavenumbers_cm⁻¹": [1385, 851, 655], "film's_change": {"furthest_move": "O by 0.50 Å", "bonds_made": "1 In–O"}, "atoms_within_3.5_Å_xyz": "H 0.00 0.00 0.00; In -1.83 -0.04 0.06; In 1.86 0.31 -1.14; O -1.02 2.15 0.62; In 0.57 1.30 2.05; O 1.56 -1.73 -1.01; O 0.81 -0.74 2.41; O -1.59 -2.11 -0.48; O 2.01 1.80 0.44; O 0.49 1.30 -2.39; O -2.03 -0.70 2.28; O -2.21 0.27 -2.20; In 0.09 -3.18 -0.13; In -0.20 2.96 -1.25", "formation_energy_eV": {"r²SCAN": 1.44, "HSE06": 1.36, "DD-PBE0": 1.03, "HISS": 1.03, "HSE06, relaxed": 1.3}}], "level_(+1/−1)_with_H⁻_alone_at_−1,_from_the_conduction_edge_eV": {"r²SCAN": 1.36, "HSE06": 1.16, "DD-PBE0": 0.83, "HISS": 0.72, "HSE06, relaxed": 1.1}, "methods_agree_on_its_sign": true, "lowest_hydroxyls_beside_two_trapped_electrons_at_charge_−1,_from_376_starts": [{"hydrogen_is": "a hydroxyl", "hydrogen": [{"nearest_O_Å": 1.009, "next_O_Å": 1.57, "between_those_O_Å": 2.54, "nearest_O's_metals": "In at 2.05 Å (6 O), In at 2.12 Å (7 O)", "Bader_charge_e": 0.62}], "trapped_electrons": {"of_the_highest_filled_level": "In with 4 O has 21% (and gains 0.66 e), In with 5 O has 12% (and gains 0.32 e)", "closest_of_those_metals": "In–In at 2.84 Å, against 3.33 in the perfect film"}, "H's_wavenumbers_cm⁻¹": [2799, 1155, 1023], "film's_change": {"furthest_move": "O by 1.64 Å", "move_over_0.5_Å": "2 O", "bonds_broken": "2 In–O and 1 Ga–O", "bonds_made": "2 In–O"}, "atoms_within_3.5_Å_xyz": "H 0.00 0.00 0.00; O -0.80 0.06 0.61; O 1.32 0.40 -0.75; In 1.70 1.42 1.17; In -2.01 1.70 0.03; In -1.93 -1.64 0.75; O -1.39 -1.81 -1.44; O -0.12 2.29 1.64; O -1.42 1.24 -2.19; O -0.12 -2.82 0.66; O 2.28 -0.52 1.75; In 0.62 2.18 -1.88; In -0.67 -0.60 -3.02; In 0.62 -2.86 -1.28; In 3.13 -0.73 -0.45", "formation_energy_eV": {"r²SCAN": 0.59, "HSE06": 0.31, "DD-PBE0": 0.0, "HISS": -0.09, "HSE06, relaxed": 0.26}, "notes": ["Here, in r²SCAN, the highest filled level lies over the conduction edge or within 0.3 eV of it, so in a larger cell the band may take its electrons."]}, {"hydrogen_is": "a hydroxyl", "hydrogen": [{"nearest_O_Å": 0.982, "next_O_Å": 1.83, "between_those_O_Å": 2.77, "nearest_O's_metals": "In at 2.15 Å (5 O), In at 2.19 Å (5 O)", "Bader_charge_e": 0.6}], "trapped_electrons": {"of_the_highest_filled_level": "In with 4 O has 20% (and gains 0.61 e), Ga with 3 O has 18% (and gains 0.52 e)", "closest_of_those_metals": "In–Ga at 2.56 Å, against 3.09 in the perfect film"}, "H's_wavenumbers_cm⁻¹": [3385, 1014, 833], "film's_change": {"furthest_move": "O by 2.22 Å", "move_over_0.5_Å": "10 O", "bonds_broken": "5 In–O and 3 Ga–O", "bonds_made": "6 In–O"}, "atoms_within_3.5_Å_xyz": "H 0.00 0.00 0.00; O -0.82 0.53 0.01; O 1.64 -0.66 0.48; In 0.83 -0.22 2.51; In -1.76 0.51 -1.97; In -2.51 -0.46 0.90; O -0.98 -1.32 2.21; Ga 2.57 0.99 0.44; O 1.49 1.67 1.79; O 0.05 1.29 -2.69; O 2.32 1.57 -1.25; In -0.83 2.75 1.49; O -2.91 -1.06 -1.06; Ga 1.80 0.39 -2.72; Ga 2.69 -1.87 -0.40", "formation_energy_eV": {"r²SCAN": 0.88, "HSE06": 0.63, "DD-PBE0": 0.3, "HISS": 0.19, "HSE06, relaxed": 0.6}, "notes": ["The film doesn't go back once this form is undone, but in r²SCAN stays 0.33 eV over where it began, which could hide a gain of its own."]}, {"hydrogen_is": "a hydroxyl", "hydrogen": [{"nearest_O_Å": 0.983, "next_O_Å": 1.77, "between_those_O_Å": 2.74, "nearest_O's_metals": "In at 2.10 Å (4 O), In at 2.21 Å (6 O)", "Bader_charge_e": 0.61}], "trapped_electrons": {"of_the_highest_filled_level": "In with 5 O has 16% (and gains 0.49 e), In with 4 O has 14% (and gains 0.46 e), In with 4 O has 6% (and gains 0.16 e)", "closest_of_those_metals": "In–In at 2.98 Å, against 3.57 in the perfect film"}, "H's_wavenumbers_cm⁻¹": [3347, 1024, 822], "film's_change": {"furthest_move": "O by 1.89 Å", "move_over_0.5_Å": "1 O", "bonds_broken": "2 In–O", "bonds_made": "1 In–O"}, "atoms_within_3.5_Å_xyz": "H 0.00 0.00 0.00; O 0.95 0.22 0.16; O -1.60 -0.41 -0.63; O -0.27 -2.14 1.39; In 1.31 0.31 2.23; In -1.10 0.75 -2.42; O -0.32 2.58 -0.97; In 1.63 2.29 -0.19; In -1.33 -2.59 -0.24; Ga -2.92 0.26 0.50; O 0.56 2.38 1.83; O 0.33 -1.02 -3.11", "formation_energy_eV": {"r²SCAN": 0.93, "HSE06": 0.82, "DD-PBE0": 0.51, "HISS": 0.68, "HSE06, relaxed": 0.48}, "notes": ["Here, in r²SCAN, the highest filled level lies over the conduction edge or within 0.3 eV of it, so in a larger cell the band may take its electrons.", "Converging it again in HSE06 moved an atom by 1.0 Å, to another structure, whose energy is the one given.", "The film doesn't go back once this form is undone, but in r²SCAN stays 0.67 eV over where it began, which could hide a gain of its own."]}], "that_level_with_the_lower_of_H⁻_and_a_hydroxyl_beside_two_trapped_electrons_eV": {"r²SCAN": 1.09, "HSE06": 0.85, "DD-PBE0": 0.54, "HISS": 0.47, "HSE06, relaxed": 0.79}, "methods_agree_on_that_one's_sign": true, "note_on_it": "In r²SCAN it rests on a shallow trap, whose electrons the band may take in a larger cell.", "notes": ["In the search, the defect was undone at 44 minima of charge +1, and the film gained under 0.05 eV at each.", "Of the minima that the fit picked, 1 was passed over for a likely gain of the film's, which wasn't added back."], "run_times": ["rough r²SCAN relaxations of a search, in our DFT code, 181 runs (180 to 181 atoms): 152 to 3,196 s each on 4 vCPUs (AMD EPYC, Intel Xeon).", "r²SCAN single points at the search's sites, with the search for lower states, in our DFT code, 5 runs (181 atoms): 1,353 to 3,968 s each on 8 vCPUs (AMD EPYC).", "r²SCAN relaxation and single point, in our DFT code, 17 runs (180 to 181 atoms): 194 to 797 s each on 8 vCPUs (AMD EPYC, Intel Xeon).", "single points in HSE06, DD-PBE0, HISS, with the search for lower states, in our DFT code, 25 runs (181 atoms): 41 to 103 s each on one H100.", "HSE06 relaxation and single point, in our DFT code, 10 runs (181 atoms): 25 to 34 s each on one H100.", "single points in HSE06, DD-PBE0, HISS, with the search for lower states, in our DFT code, 4 runs (180 to 181 atoms): 1,003 to 2,698 s each on 16 vCPUs (AMD EPYC, Intel Xeon).", "HSE06 relaxation and single point, in our DFT code, 4 runs (180 to 181 atoms): 451 to 1,513 s each on 16 vCPUs (AMD EPYC, Intel Xeon).", "rough r²SCAN relaxations of a search, in our DFT code (180 atoms): 44 s on 8 vCPUs (AMD EPYC).", "single points in r²SCAN, HSE06, DD-PBE0, HISS, with the search for lower states, in our DFT code (180 atoms): 11,593 s on 32 vCPUs (Intel Xeon).", "single points in HSE06, with the search for lower states, in our DFT code (180 atoms): 43 s on one H100.", "the whole cell's rough r²SCAN force constants, by finite differences, in our DFT code, 23 runs (181 atoms): 150 to 232 s each on one H100.", "r²SCAN saddle search and single point, in our DFT code, 15 runs (181 atoms): 216 to 854 s each on 8 vCPUs (AMD EPYC, Intel Xeon).", "HSE06 saddle search and single point, in our DFT code, 15 runs (181 atoms): 33 to 112 s each on one H100.", "the molecule H₂ in each method, in our DFT code (2 atoms): 44 s on one H200.", "r²SCAN force constants by finite differences, in our DFT code, 13 runs (181 atoms): 230 to 1,529 s each on 8 vCPUs (AMD EPYC, Intel Xeon)."]}